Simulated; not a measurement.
{"formula": "MnAu6In", "space_group": "C2/m", "property": "electric field gradients and quadrupole couplings", "method": {"name": "r²SCAN", "program": "dft", "known_error": "These runs use the DFT code's usual PAW data, as the ground state did."}, "notes": ["The gradients are for atoms at rest. Vzz is the tensor's principal value of largest size. A coupling is the size of eQVzz/h, for the isotope's tabulated quadrupole moment Q (Stone, IAEA, INDC(NDS)-0833, 2021). A site's number counts its element's sites in the structure's order.", "Spin–orbit coupling is left out, which can move the gradients at and beside Au and In. In our tests it moved some heavy elements' by next to nothing, and Bi's in Bi₂Se₃ by over half.", "The gradients are those of the magnetic state, whose order, uneven filling of the orbitals or slight distortion can give a site a gradient or an asymmetry that the structure's symmetry forbids. Where it makes a site's atoms differ, the largest is given. An NQR line leaves out the hyperfine field of that order, which would split it.", "The remaining notes are on the crystal's structure and ground state.", "r²SCAN can give a metal moments that are too large, or that the real one lacks, and can choose the wrong order."], "caution": "Some of these results are doubtful; see the notes after them.", "structure": {"cell": {"a": 9.264, "b": 4.099, "c": 8.283, "beta": 115.75}, "sites": [["Mn", "2a", 0, 0, 0], ["Au", "4i", 0.2424, 0, 0.3658], ["Au", "4i", 0.2571, 0, 0.8827], ["Au", "4i", 0.4976, 0, 0.2447], ["In", "2c", 0, 0, 0.5]], "relaxed_in": "r²SCAN", "starting_structure": "a calculated one from the Alexandria database"}, "values": {"sites": {"Mn": {"Vzz_1e21_V_per_m2": 0.83, "asymmetry": 0.22, "isotope": "55Mn", "quadrupole_coupling_size_MHz": 6.6, "highest_NQR_line_MHz": 1.96}, "Au1": {"Vzz_1e21_V_per_m2": 2.34, "asymmetry": 0.02, "Vzz_axis": "at 29° to its shortest bond (to Mn)", "isotope": "197Au", "quadrupole_coupling_size_MHz": 30.9, "highest_NQR_line_MHz": 15.5}, "Au2": {"Vzz_1e21_V_per_m2": 2.82, "asymmetry": 0.24, "Vzz_axis": "at 30° to its shortest bond (to Au)", "isotope": "197Au", "quadrupole_coupling_size_MHz": 37.4, "highest_NQR_line_MHz": 18.9}, "Au3": {"Vzz_1e21_V_per_m2": -9.18, "asymmetry": 0.09, "Vzz_axis": "at 49° to its shortest bond (to Au)", "isotope": "197Au", "quadrupole_coupling_size_MHz": 121, "highest_NQR_line_MHz": 60.8}, "In": {"Vzz_1e21_V_per_m2": -3.02, "asymmetry": 0.53, "isotope": "115In", "quadrupole_coupling_size_MHz": 56.4, "highest_NQR_line_MHz": 9.18}}}, "ground_state": {"method": "r²SCAN", "program": "dft", "energy_above_hull_meV_per_atom": 16, "magnetic_order": "ferromagnetic", "kind_of_order_is_decided_in_this_method": false}, "notes_on_the_results": {"notes": ["By Löwdin's projections in the DFT code, Au1's d orbitals hold 9.73 electrons, and dxy + dx²−y² − (dxz + dyz)/2 − dz² is +0.01, with z along the axis of Vzz; Au2's d orbitals hold 9.74 electrons, and dxy + dx²−y² − (dxz + dyz)/2 − dz² is 0.00, with z along the axis of Vzz; Au3's d orbitals hold 9.74 electrons, and dxy + dx²−y² − (dxz + dyz)/2 − dz² is −0.02, with z along the axis of Vzz. These counts move charge from anions to cations, so they compare only between sites with like neighbours, and to about 0.03 electron. A positive imbalance makes Vzz more positive, but uneven p orbitals, which aren't counted, often outweigh it.", "The gradient at Au1, Au2 and Au3 is less sure than the known error says. Those of linear gold(I) were 11 to 38% too small, and those of square-planar gold(III) up to 1.9 mm/s off, most of all where the measured one is near zero.", "At Mn and In, a coarser mesh of k-points may change the gradient by up to a quarter, or by 0.04 × 10²¹ V/m² where it is small.", "The remaining notes are on the crystal's structure and ground state.", "The magnetic order is undecided, since the lowest states are too close to rank with confidence."]}, "run_times": {"this_property": ["r²SCAN single point with electric field gradients (8 atoms, 2,880 k-points, spin-polarised): 3.1 min on 16 vCPUs (Intel Xeon).", "r²SCAN single point with electric field gradients on a coarser k-mesh as a check (8 atoms, 1,512 k-points, spin-polarised): 83 s on 16 vCPUs (Intel Xeon).", "r²SCAN single point (8 atoms, 810 k-points, spin-polarised): 66 s on 16 vCPUs (AMD EPYC).", "Together these used 90 vCPU-minutes."]}}